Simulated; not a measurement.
{"formula": "Li4CoPdO6", "space_group": "C2", "property": "magnetic ground state among collinear orders", "method": {"name": "r²SCAN+U (U = 2.3 eV on Co)", "program": "dft", "known_error": "On oxides and halides with a U in our tests, it told rightly whether a magnet has a net moment or is an antiferromagnet in 158 of 184, missed measured ordered moments by 0.3 μB on average, and gave an order to 10 of 11 that really have none. Its competing phases and elements may have used any of our builds. Put on one zero, their energies agreed within 0.13 meV per atom in nine of ten, but about one magnetic run in fifty ended in another state."}, "notes": ["The moments are spins alone, and a site's is that within a sphere whose radius is about 0.4 of its atom's shortest bond.", "In our tests on oxides, the gap in r²SCAN with a U missed measured ones by 0.5 eV on average, and was about as often too wide as too narrow."], "caution": "Some of these results are doubtful; see the notes after them.", "values": {"magnetic_order": "antiferromagnetic", "kind_of_order_is_decided_in_this_method": true, "net_moment_μB_per_formula_unit": 0.0, "site_moments_μB": {"Co": [1.04, -1.04]}, "list_of_orders": [{"order": "the ground state's order (spins opposed in all of the Co–Co pairs at 4.98 Å, half at 4.99 Å and none at 5.02 Å)", "energy_meV_per_magnetic_atom": -0.6}, {"order": "spins opposed in none of the Co–Co pairs at 4.98 Å, all at 4.99 Å and none at 5.02 Å", "energy_meV_per_magnetic_atom": -0.4}, {"order": "spins opposed in none of the Co–Co pairs at 4.98 Å, all at 4.99 Å and all at 5.02 Å", "energy_meV_per_magnetic_atom": -0.4}, {"order": "spins opposed in all of the Co–Co pairs at 4.98 Å, half at 4.99 Å and all at 5.02 Å", "energy_meV_per_magnetic_atom": -0.4}, {"order": "parallel spins", "energy_meV_per_magnetic_atom": 0}]}, "structure": {"cell": {"a": 4.976, "b": 8.659, "c": 5.019, "beta": 109.54}, "sites": [["Li", "2a", 0, 0, 0], ["Li", "2a", 0, 0.3276, 0], ["Li", "2a", 0, 0.6722, 0], ["Li", "2b", 0, 0.1653, 0.5], ["Co", "2b", 0, 0.8328, 0.5], ["Pd", "2b", 0, 0.4998, 0.5], ["O", "4c", 0.223, 0.6742, 0.7312], ["O", "4c", 0.2371, 0.8372, 0.2746], ["O", "4c", 0.2399, 0.9851, 0.7291]], "relaxed_in": "r²SCAN+U (U = 2.3 eV on Co)", "starting_structure": "a calculated one from the Open Quantum Materials Database"}, "ground_state": {"method": "r²SCAN+U", "program": "dft", "energy_above_hull_meV_per_atom": 9}, "notes_on_the_results": {"notes": ["By their coarse meshes of k-points, the list's energies can be several meV off.", "The lowest orders that were compared lie within 1 meV per magnetic atom of each other, so in this method the crystal would order only below about 10 K, if at all, unless other pairs of spins couple more strongly.", "Spins are opposed in all of the Co–Co pairs at 4.98 Å and in half at 4.99 Å. The spins form alternating (110) layers, 4.1 Å apart.", "This is the lowest state found from 11 collinear starts. The list's distances and energies, per Co, are from rougher runs with fewer k-points, on the structure relaxed from parallel spins. With the full k-points, and relaxed only where that promised a gain, this state lies 0.6 meV per Co below parallel spins. Relaxing this order promised next to no gain, so its structure is the one to which the parallel start relaxed. The list leaves out further states, from −0.3 up.", "The electrons with a U may settle in several states, and this is the lowest that a search found in this cell. With parallel spins, the high-spin state, with moments of up to 3.2 μB, lies 87 meV per atom higher."]}}